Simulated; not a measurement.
{"material": "amorphous SiO₂/largely crystalline HfO₂ with an oxide layer of 50% P and 50% V, at 10.9×10¹⁴ cations/cm²", "family": "thinner and thicker dipole layers between amorphous silica and largely crystalline hafnia", "design": {"dopant": "P", "codopant": "V", "share": 50, "cations": 12}, "added_cations_1e14_per_cm2": {"P": 5.44, "V": 5.44}, "method": "Learned potentials made this structure. NEP89 quenched the two films, and PET-MAD relaxed them, and then, with every mass set to 25 u, melted the middle of the stack at 5000 K, held it at 3200 K for 4.5 ps, cooled it to 1400 K in 9 ps and then to 100 K, and relaxed it. r²SCAN at 500 eV (PAW, Γ point, dipole correction) then relaxed it for up to 12 steps, towards 0.12 eV/Å. Atoms tagged 0 stayed where the potentials put them, and those tagged 2 moved as one body. The undoped stacks' and crystalline oxides' values were calculated beforehand in the DFT code, with the same PAW files. A threshold shift is the vacuum step of a blank, which is the same stack with a layer of HfO₂, less this stack's. In trials with P alone, at eight cations a cell, no chain of bonds joined the silica to the hafnia in 3 of 16 cells. The shift of such a cell is that of two separate faces with the oxide between them, and not of a bonded gate stack. The blank's layer has as many cations as this one. What HSE06 adds to the blank is taken from a blank with eight. No cell was tested for whether bonds still join the silica to the hafnia.", "check_against_measurements": "At this dose the method failed its check. With La, Al and Y, mean shifts from the blank were 0.37 V off, where predicting no shift gives 0.29, though the three came out in the measured order. From the stack with no layer, which wasn't the check's zero, they were 0.20 V off. The measured values were interpolated or scaled from other doses, and the other elements and quantities are unchecked at this one. No measured shift was compared for P. No measured shift was compared for V.", "limits": "There is no silicon channel, gate metal or fixed charge, and the layer was put at the interface by hand. The potentials have no explicit long-range electrostatics. PET-MAD's energies favour large dipoles more than r²SCAN's do, so it probably exaggerates differences between layers. The slab's free faces can set its gap. The melt's height is fixed by an assumed volume for each oxide, which the added thickness mostly repeats.", "note": "This is one small glass. Its step scatters from glass to glass by 0.6 to 1.2 V, depending on the layer, so only the mean of many is a prediction. A state's shares are as the DFT code divides it among the atoms, and another division would give other shares.", "zero_of_the_shifts": "The blank only adds HfO₂ to HfO₂, which should shift nothing, yet its vacuum step lies 0.41 ± 0.05 V from that of the stack with no layer, for an unknown cause. So the zero of these shifts is unsure by about that much, and those from the blank were mostly more negative than the measured ones.", "r2SCAN": {"vacuum_step_hafnia_less_silica_eV": -1.596, "slab_gap_eV": 2.221, "highest_filled_state_shares": {"O": 0.94, "Si": 0.0, "Hf": 0.05, "V": 0.01, "P": 0.0}, "lowest_empty_state_shares": {"O": 0.22, "Si": 0.0, "Hf": 0.02, "V": 0.76, "P": 0.0}, "threshold_shift_V": -0.152, "largest_force_left_eV_per_angstrom": 0.11, "dopants": {"P": {"effective_coordination_number": 3.91, "oxygen_bond_angstrom": 1.534, "share_of_its_oxygens_on_Si": 0.13, "share_of_its_oxygens_on_Hf": 0.61}, "V": {"effective_coordination_number": 3.73, "oxygen_bond_angstrom": 1.707, "share_of_its_oxygens_on_Si": 0.05, "share_of_its_oxygens_on_Hf": 0.68}}, "Si_O_Si_bridges": 44, "oxygens_on_one_Si": 8, "O_O_bonds": 0}, "structure_from_the_learned_potentials": {"cell_angstrom": [10.5, 10.5, 32.0], "elements": "O Si O O O Si Si Si Si O O Si O O O O Si O O O O O O Si O Si O O O O O Si O O O O Si O O Si O O Si O Si Si O O O Si Si Si Si O Si Si O Si O O O Si Si O O O O O O O O O O Hf O O O Hf Hf Hf O O O Hf O O O O Hf Hf Hf Hf O Hf Hf O O O O O Hf Hf O O O Hf Hf Hf O O O O O O O Hf O O O O O O O Hf O O Hf Hf Hf O O Hf O O O O Hf O O O O O O Hf O O O O O O O V O O V O O O O O V O O P P O O V O O V O P O P P O O O O O O V O P O", "tags": "100111011111110000011000110101110111101010111000010100011101000001110001222211122121211111112122112221212221222211121112211212122111221122112212111111111111111111111111111111111111111111", "positions_angstrom": [[4.496, 10.011, 11.988], [4.524, 10.298, 5.829], [1.972, 4.996, 6.375], [3.105, 10.372, 9.797], [3.512, 7.37, 12.147], [4.986, 3.823, 12.206], [3.104, 3.962, 6.946], [9.626, 6.92, 13.836], [5.786, 9.289, 11.221], [0.497, 8.179, 10.597], [8.007, 6.864, 13.65], [0.381, 9.061, 11.956], [1.361, 3.556, 12.558], [6.329, 3.135, 12.79], [4.598, 0.019, 7.467], [3.506, 0.895, 5.166], [0.924, 6.164, 6.841], [7.426, 4.479, 6.223], [9.435, 8.549, 8.539], [10.242, 4.338, 10.778], [7.154, 9.978, 11.689], [1.912, 10.171, 6.771], [0.801, 6.593, 8.41], [9.848, 1.529, 6.174], [10.349, 8.239, 13.23], [6.846, 7.336, 14.76], [3.828, 8.836, 5.605], [8.184, 1.847, 11.559], [4.62, 3.964, 6.278], [9.833, 6.896, 15.463], [4.682, 6.074, 9.963], [10.256, 7.436, 9.37], [3.237, 8.404, 8.124], [3.742, 3.27, 13.094], [5.145, 5.398, 12.463], [10.456, 5.749, 13.083], [3.034, 0.004, 11.408], [7.57, 10.186, 7.423], [7.672, 4.409, 10.981], [2.565, 8.672, 6.65], [9.848, 10.302, 11.85], [9.697, 3.078, 6.58], [7.807, 3.267, 12.153], [5.991, 7.719, 11.46], [4.789, 6.643, 11.489], [2.15, 1.126, 6.049], [9.974, 0.565, 7.487], [9.91, 5.659, 6.457], [6.497, 2.114, 6.81], [4.711, 4.588, 9.322], [7.138, 0.727, 6.239], [8.452, 0.324, 11.249], [8.919, 4.444, 6.928], [8.658, 4.427, 8.547], [4.135, 9.626, 8.752], [8.9, 4.916, 10.048], [5.472, 9.376, 9.618], [10.427, 4.3, 12.398], [6.092, 4.233, 8.425], [1.892, 9.635, 12.175], [2.488, 2.455, 6.945], [8.942, 10.105, 8.305], [6.124, 3.7, 6.881], [1.508, 7.546, 6.167], [8.492, 1.073, 5.394], [6.748, 2.904, 17.563], [8.609, 0.305, 9.669], [9.087, 6.514, 10.008], [3.309, 4.565, 8.411], [6.03, 0.002, 5.293], [0.724, 1.404, 5.317], [4.706, 3.566, 10.61], [3.595, 2.758, 25.016], [5.345, 3.874, 25.297], [0.099, 5.285, 24.815], [5.339, 5.245, 26.766], [10.406, 5.009, 20.747], [7.204, 7.041, 22.99], [5.079, 7.689, 20.892], [7.098, 1.292, 26.407], [7.096, 0.035, 24.825], [7.078, 5.925, 18.575], [1.844, 10.495, 26.779], [3.622, 7.992, 14.058], [7.093, 8.009, 25.008], [5.377, 0.909, 22.677], [4.643, 4.544, 18.368], [9.174, 0.248, 16.224], [9.197, 8.714, 16.823], [3.945, 2.116, 22.608], [0.163, 3.377, 19.474], [6.31, 4.937, 17.19], [3.584, 5.285, 24.815], [8.676, 6.075, 19.82], [8.849, 3.873, 25.3], [8.842, 5.248, 26.767], [1.172, 1.58, 19.148], [5.143, 6.618, 22.825], [8.851, 10.496, 26.777], [5.346, 10.496, 26.78], [5.343, 9.126, 25.307], [3.502, 5.485, 22.772], [3.592, 0.034, 24.823], [1.977, 3.975, 23.101], [0.098, 2.758, 25.018], [3.589, 6.536, 26.401], [1.846, 3.876, 25.304], [0.255, 5.112, 22.679], [0.097, 0.036, 24.819], [0.092, 8.01, 25.011], [5.349, 2.438, 26.826], [1.838, 7.689, 26.83], [9.631, 7.661, 20.535], [6.155, 8.811, 22.676], [4.818, 3.892, 23.145], [3.597, 1.289, 26.407], [9.386, 6.987, 17.9], [7.024, 6.887, 21.024], [9.206, 6.536, 22.896], [1.848, 2.438, 26.834], [5.344, 7.686, 26.829], [7.901, 10.253, 20.719], [2.59, 0.698, 21.993], [7.091, 6.539, 26.396], [9.062, 3.837, 23.08], [7.088, 5.284, 24.811], [7.184, 0.064, 22.613], [8.844, 9.126, 25.303], [0.098, 1.287, 26.407], [3.892, 5.67, 20.764], [1.705, 9.166, 23.206], [10.412, 8.187, 22.201], [7.1, 2.759, 25.013], [8.839, 7.688, 26.828], [5.563, 8.042, 14.057], [1.564, 6.601, 22.551], [1.842, 9.126, 25.304], [3.591, 8.009, 25.016], [3.549, 8.876, 21.522], [9.54, 2.152, 17.912], [1.842, 5.246, 26.777], [8.847, 2.439, 26.834], [7.814, 9.357, 18.33], [0.092, 6.54, 26.4], [4.024, 2.92, 20.742], [9.104, 3.63, 13.052], [3.362, 4.479, 15.977], [0.575, 4.66, 16.091], [2.054, 4.119, 19.267], [10.362, 9.867, 18.386], [4.258, 7.47, 18.986], [8.241, 1.629, 16.527], [8.772, 9.125, 23.139], [7.652, 2.023, 22.255], [0.313, 0.859, 17.916], [2.815, 9.65, 14.965], [9.763, 2.496, 21.064], [6.236, 6.073, 15.587], [1.138, 9.376, 20.94], [8.267, 2.436, 15.191], [9.667, 5.527, 16.781], [7.617, 8.386, 15.713], [2.339, 6.534, 14.591], [7.078, 10.005, 19.46], [1.865, 9.799, 16.147], [5.816, 9.26, 19.854], [9.65, 4.697, 18.41], [3.316, 7.7, 17.632], [4.142, 7.552, 16.229], [2.082, 6.466, 17.491], [3.68, 4.239, 19.703], [1.472, 0.747, 16.517], [5.88, 1.583, 17.735], [4.433, 1.69, 17.839], [2.403, 2.461, 12.987], [8.533, 3.14, 21.764], [6.581, 0.973, 19.065], [7.894, 4.189, 20.865], [8.305, 4.809, 16.269], [2.014, 1.727, 14.172], [2.666, 1.576, 11.695], [6.551, 0.776, 16.588], [2.151, 5.498, 15.952], [0.635, 8.945, 15.964], [2.304, 9.704, 21.87], [2.607, 9.323, 17.467]]}, "structure_after_r2SCAN": {"cell_angstrom": [10.5, 10.5, 32.0], "elements": "O Si O O O Si Si Si Si O O Si O O O O Si O O O O O O Si O Si O O O O O Si O O O O Si O O Si O O Si O Si Si O O O Si Si Si Si O Si Si O Si O O O Si Si O O O O O O O O O O Hf O O O Hf Hf Hf O O O Hf O O O O Hf Hf Hf Hf O Hf Hf O O O O O Hf Hf O O O Hf Hf Hf O O O O O O O Hf O O O O O O O Hf O O Hf Hf Hf O O Hf O O O O Hf O O O O O O Hf O O O O O O O V O O V O O O O O V O O P P O O V O O V O P O P P O O O O O O V O P O", "tags": "100111011111110000011000110101110111101010111000010100011101000001110001222211122121211111112122112221212221222211121112211212122111221122112212111111111111111111111111111111111111111111", "positions_angstrom": [[4.599, 9.886, 11.951], [4.524, 10.298, 5.829], [1.972, 4.996, 6.375], [3.159, 10.385, 9.809], [3.792, 7.273, 12.386], [5.054, 3.756, 12.167], [3.104, 3.962, 6.946], [10.147, 6.682, 13.972], [5.868, 9.223, 11.142], [0.541, 8.073, 10.616], [8.538, 6.6, 13.808], [0.504, 8.916, 12.002], [1.276, 3.135, 12.522], [6.359, 2.95, 12.704], [4.598, 0.019, 7.467], [3.506, 0.895, 5.166], [0.924, 6.164, 6.841], [7.426, 4.479, 6.223], [9.435, 8.549, 8.539], [10.291, 4.316, 10.805], [7.179, 9.997, 11.607], [1.912, 10.171, 6.771], [0.801, 6.593, 8.41], [9.848, 1.529, 6.174], [10.759, 8.038, 13.331], [7.42, 7.035, 14.946], [3.828, 8.836, 5.605], [8.459, 1.755, 11.743], [4.62, 3.964, 6.278], [10.452, 6.61, 15.582], [4.683, 6.044, 10.009], [10.248, 7.417, 9.373], [3.237, 8.404, 8.124], [3.717, 3.419, 13.046], [5.409, 5.305, 12.426], [10.937, 5.506, 13.185], [3.15, -0.072, 11.428], [7.57, 10.186, 7.423], [7.716, 4.254, 10.93], [2.565, 8.672, 6.65], [9.828, 10.022, 11.96], [9.697, 3.078, 6.58], [7.874, 3.179, 12.158], [6.147, 7.665, 11.409], [4.966, 6.575, 11.522], [2.15, 1.126, 6.049], [9.974, 0.565, 7.487], [9.91, 5.659, 6.457], [6.497, 2.114, 6.81], [4.711, 4.573, 9.32], [7.138, 0.727, 6.239], [8.561, 0.24, 11.288], [8.919, 4.444, 6.928], [8.658, 4.427, 8.547], [4.135, 9.626, 8.752], [8.941, 4.866, 10.058], [5.49, 9.288, 9.558], [10.522, 4.158, 12.416], [6.092, 4.233, 8.425], [1.952, 9.62, 12.118], [2.488, 2.455, 6.945], [8.942, 10.105, 8.305], [6.124, 3.7, 6.881], [1.508, 7.546, 6.167], [8.492, 1.073, 5.394], [7.543, 2.628, 17.602], [8.742, 0.308, 9.705], [9.094, 6.473, 10.016], [3.309, 4.565, 8.411], [6.03, 0.002, 5.293], [0.724, 1.404, 5.317], [4.72, 3.526, 10.583], [4.352, 2.53, 25.179], [6.103, 3.646, 25.46], [0.856, 5.056, 24.978], [6.096, 5.017, 26.929], [11.168, 4.712, 20.904], [7.992, 6.876, 23.142], [5.834, 7.583, 21.1], [7.855, 1.063, 26.57], [7.853, -0.193, 24.988], [7.839, 5.682, 18.719], [2.602, 10.267, 26.942], [4.235, 7.646, 14.301], [7.85, 7.78, 25.171], [6.088, 0.706, 22.901], [5.432, 4.23, 18.597], [9.876, -0.092, 16.306], [9.828, 8.42, 16.987], [4.653, 1.911, 22.823], [0.873, 3.129, 19.586], [7.049, 4.662, 17.369], [4.341, 5.057, 24.978], [9.405, 5.841, 20.002], [9.606, 3.645, 25.463], [9.599, 5.02, 26.93], [1.861, 1.3, 19.319], [5.911, 6.41, 22.958], [9.608, 10.268, 26.94], [6.103, 10.268, 26.943], [6.1, 8.898, 25.47], [4.284, 5.272, 22.931], [4.35, -0.194, 24.986], [2.742, 3.74, 23.274], [0.855, 2.53, 25.181], [4.346, 6.308, 26.564], [2.603, 3.648, 25.467], [1.017, 4.866, 22.832], [0.854, -0.192, 24.982], [0.849, 7.782, 25.174], [6.106, 2.21, 26.989], [2.595, 7.461, 26.993], [10.441, 7.383, 20.698], [6.84, 8.638, 22.9], [5.575, 3.683, 23.313], [4.354, 1.061, 26.57], [10.178, 6.714, 18.054], [7.791, 6.808, 21.173], [9.953, 6.272, 23.043], [2.606, 2.21, 26.997], [6.101, 7.458, 26.992], [8.702, 10.029, 20.915], [3.278, 0.519, 22.204], [7.848, 6.311, 26.559], [9.868, 3.534, 23.228], [7.846, 5.056, 24.974], [7.892, -0.128, 22.785], [9.601, 8.898, 25.466], [0.855, 1.059, 26.57], [4.547, 5.425, 20.917], [2.453, 8.941, 23.374], [11.174, 7.945, 22.362], [7.857, 2.531, 25.176], [9.596, 7.46, 26.99], [6.161, 7.725, 14.18], [2.287, 6.382, 22.705], [2.599, 8.898, 25.467], [4.348, 7.781, 25.18], [4.247, 8.718, 21.655], [10.302, 1.895, 17.945], [2.6, 5.018, 26.94], [9.604, 2.211, 26.996], [8.507, 8.973, 18.576], [0.849, 6.312, 26.563], [4.724, 2.69, 20.95], [9.087, 3.753, 13.076], [4.095, 4.018, 16.271], [1.286, 4.369, 16.38], [2.784, 3.831, 19.373], [11.016, 9.608, 18.535], [5.129, 7.274, 19.188], [9.036, 1.357, 16.552], [9.459, 8.82, 23.299], [8.305, 1.847, 22.411], [1.022, 0.584, 18.068], [3.443, 9.319, 15.129], [10.337, 2.254, 21.089], [6.833, 5.737, 15.739], [1.829, 9.222, 21.124], [9.156, 2.117, 15.192], [10.355, 5.265, 16.939], [8.202, 8.044, 15.944], [3.119, 6.104, 14.889], [7.865, 9.786, 19.662], [2.522, 9.452, 16.342], [6.532, 9.216, 20.127], [10.275, 4.421, 18.596], [4.125, 7.442, 17.859], [4.95, 7.373, 16.462], [2.991, 6.117, 17.739], [4.392, 3.987, 19.885], [2.172, 0.416, 16.664], [6.72, 1.291, 17.833], [5.283, 1.342, 18.027], [2.539, 2.368, 13.037], [9.219, 2.938, 21.917], [7.538, 0.75, 19.134], [8.576, 4.079, 21.136], [9.005, 4.523, 16.407], [2.343, 1.666, 14.292], [2.94, 1.497, 11.79], [7.34, 0.49, 16.659], [2.924, 5.083, 16.256], [1.305, 8.585, 16.174], [3.005, 9.53, 22.043], [3.274, 8.997, 17.658]]}, "run_times": ["melt and quench of 2 cells with the learned potential PET-MAD, 64 runs (186 atoms): 2,482 to 6,458 s each on 4 vCPUs (AMD EPYC, Intel Xeon).", "r²SCAN relaxation, 127 runs (186 atoms): 178 to 1,046 s each on 16 vCPUs (AMD EPYC, Intel Xeon).", "HSE06 single point, 4 runs (186 atoms): 775 to 1,343 s each on 16 vCPUs (AMD EPYC, Intel Xeon)."]}